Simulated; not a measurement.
{"formula": "CmTaO4", "space_group": "P2/c", "property": "band gap", "method": {"name": "HSE06, without phonons or spin–orbit coupling, but for the values that name the coupling", "program": "dft", "known_error": "We have no test on such magnets, and in our tests on four magnetic dioxides of actinides HSE06 missed the measured gap by 0.3 eV on average."}, "notes": ["HSE06's band edges were sought on its k-mesh, at points where the ground state's bands lie at or near their edges, and where its own levels pointed to a narrower gap. So a place that symmetry doesn't fix is usually taken from those bands, and is only rough.", "That is with the moments along c, and is only an estimate, since a magnet's band edges may be other states in the two methods.", "Coordinates of k are in the reciprocal axes of the conventional cell.", "The remaining notes are on the crystal's structure and ground state.", "Nearly all the compounds of Cm from which the hull is built are copies of like elements' compounds, so a missing competing phase is likelier than usual.", "r²SCAN can choose the wrong magnetic order, or give one to a crystal that really has none."], "structure": {"cell": {"a": 5.229, "b": 5.59, "c": 5.41, "beta": 96.72}, "sites": [["Cm", "2e", 0, 0.2341, 0.25], ["Ta", "2f", 0.5, 0.6875, 0.25], ["O", "4g", 0.2557, 0.0927, 0.6097], ["O", "4g", 0.2751, 0.4367, 0.993]], "relaxed_in": "r²SCAN", "starting_structure": "a guess, made by putting other elements into another crystal's structure, with its cell estimated from like compounds, by learned potentials and a fit to DFT's volumes"}, "values": {"band_gap_eV": 5.25, "gap_type": "indirect", "valence_top_at": "near k = (0.1, 0, 0.07)", "conduction_bottom_at": "near k = (0.37, 0.5, 0.38)", "least_direct_gap_eV": 5.41, "least_direct_gap_at": "near k = (0.37, 0.5, 0.38)", "band_gap_with_spin_orbit_eV": 4.71}, "ground_state": {"method": "r²SCAN", "program": "dft", "energy_above_hull_meV_per_atom": 0, "band_gap_eV": 3.72, "band_gap_with_spin_orbit_eV": 3.18, "magnetic_order": "antiferromagnetic"}, "notes_on_the_results": {"notes": ["The gap with spin–orbit coupling is HSE06's, less the 0.54 eV that the coupling takes from the gap in r²SCAN on this structure."]}, "run_times": {"this_property": ["HSE06 single point with band energies (12 atoms, 36 k-points, bands at 11 k-points, spin-polarised): 3.3 min on 16 vCPUs (Intel Xeon)."]}}